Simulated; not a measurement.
{"formula": "RbSnBr2Cl", "space_group": "I4/mcm", "property": "relaxed structure and formation energy", "method": {"name": "r²SCAN+rVV10", "program": "dft"}, "notes": ["A learned potential took the relaxation's first steps, and DFT finished it. No distortion of lower symmetry was looked for, except any that an order of spins or orbitals brings, so the crystal may be unstable against one.", "The values with spin–orbit coupling rest on a further run, with no atom moved. All the others leave it out.", "The hull is built from a list of measured and predicted phases of these elements, in the same method. Most of those were relaxed by a learned potential and then loosely by DFT, which in a few left the potential's cell as it was.", "The formation energy is relative to bcc Rb, grey Sn, solid Br₂ and Cl₂ molecules.", "Our list of phases has no other structure of this formula, so none was compared.", "The gap of a halide in r²SCAN+rVV10 is typically 25 to 35% too narrow, by our tests.", "With spin–orbit coupling a gap in r²SCAN+rVV10 is usually too narrow, so it needn't be nearer the real one than the gap without."], "structure": {"cell": {"a": 8, "c": 11.123}, "sites": [["Rb", "4b", 0, 0.5, 0.25], ["Sn", "4c", 0, 0, 0], ["Br", "8h", 0.1866, 0.6866, 0], ["Cl", "4a", 0, 0, 0.25]], "relaxed_in": "r²SCAN+rVV10", "before_relaxation": {"source": "a calculated one, made by putting other elements into a structure from the Materials Project or the Crystallography Open Database and relaxing it with the learned potential PET-OMat", "space_group": "I4/mcm", "cell": {"a": 8.155, "c": 11.287}, "sites": [["Rb", "4b", 0, 0.5, 0.25], ["Sn", "4c", 0, 0, 0], ["Br", "8h", 0.1854, 0.6854, 0], ["Cl", "4a", 0, 0, 0.25]]}}, "values": {"formation_energy_eV_per_atom": -1.403, "energy_above_hull_meV_per_atom": 57, "cohesive_energy_eV_per_atom": 3.12, "band_gap_eV": 1.12, "gap_is_direct": true, "least_direct_gap_eV": 1.12, "density_g_per_cm3": 3.73, "volume_Å3_per_atom": 35.59, "magnetic_order": "none", "formation_energy_with_spin_orbit_eV_per_atom": -1.395, "band_gap_with_spin_orbit_eV": 0.78, "least_direct_gap_with_spin_orbit_eV": 0.78, "dimensions_of_bonding": 3, "is_polar": false, "nearest_neighbours_Å": {"Sn–Cl": 2.78, "Sn–Br": 2.92, "Rb–Br": 3.49}, "neighbours": {"Rb": "4 Br at 3.49 Å and 4 Cl at 4.00 Å", "Sn": "2 Cl at 2.78 Å and 4 Br at 2.92 Å [SnCl₂Br₄ octahedron]", "Br": "2 Sn at 2.92 Å (152° apart) and 2 Rb at 3.49 Å", "Cl": "2 Sn at 2.78 Å (180° apart) and 4 Rb at 4.00 Å"}, "lowest_mixture_of_other_formulas": [{"formula": "Rb4Sn3Br8Cl2", "space_group": "Cmc2_1", "share_of_atoms": 0.68, "formation_energy_eV_per_atom": -1.497, "structure_is_from": "OQMD"}, {"formula": "RbSn2Cl5", "space_group": "I4/mcm", "share_of_atoms": 0.192, "formation_energy_eV_per_atom": -1.53, "structure_is_by_analogy": true}, {"formula": "RbSn2Br5", "space_group": "I4/mcm", "share_of_atoms": 0.128, "formation_energy_eV_per_atom": -1.161, "structure_is_from": "the Materials Project"}], "energy_above_that_mixture_meV_per_atom": 57}, "notes_on_the_results": {"notes": ["Through its 4 Br and 2 Cl, Sn shares corners with 6 Sn (Sn–Cl/Br–Sn 152 to 180°). That count leaves out Rb.", "No moments survive from a start with parallel spins.", "The band gap is direct, at Γ."], "on_the_method": {"known_error": "On compounds with a large volume per atom in our tests, it missed measured formation enthalpies by 0.06 eV per atom and volumes by 1.7% on average. Its competing phases and elements may have used any of our builds. Put on one zero, their energies agreed within 0.13 meV per atom in nine of ten, but about one magnetic run in fifty ended in another state."}}, "run_times": {"relaxation_and_ground_state": ["The learned potential PET-MAD, first guess at the structure, which DFT may not use (10 atoms): 10 s on 4 vCPUs (Intel Xeon).", "r²SCAN+rVV10 single point, 2 runs (10 atoms): 6 s (16 k-points) and 16 s (3×3×3 k-mesh, spin-polarised) on 4 vCPUs (Intel Xeon).", "r²SCAN+rVV10 relaxation (10 atoms, 3×3×3 k-mesh, 6 steps): 17 s on 4 vCPUs (Intel Xeon).", "r²SCAN+rVV10 relaxation (10 atoms, 5×5×5 k-mesh, 3 steps): 9 s on 16 vCPUs (Intel Xeon).", "r²SCAN+rVV10 single point with band energies, 2 runs (10 atoms, 3×3×3 k-mesh): 8 s (bands at 9 k-points) and 18 s (bands at 29 k-points) on 4 vCPUs (Intel Xeon).", "r²SCAN+rVV10+SOC single point with band energies, 2 runs (10 atoms, 16 k-points): 5 s (bands at 7 k-points) and 8 s (with a search for the band edges over many further k-points) on 16 vCPUs.", "Together these used 11 vCPU-minutes."]}}